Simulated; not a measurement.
{"formula": "CsGdTeSe", "space_group": "P6_3mc", "property": "band gap", "method": {"name": "HSE06, without phonons or spin–orbit coupling, but for the values that name the coupling", "program": "dft", "known_error": "In our tests on 150 semiconductors to which it gave 1 to 4 eV, HSE06 missed the measured gap by 0.3 eV on average, and was up to about 1 eV too narrow in ionic ones."}, "notes": ["Whether the gap is direct is judged in the zone of the magnetic cell, which is twice as large as the crystal's primitive cell and folds its bands.", "That is with the moments along c, and is only an estimate, since a magnet's band edges may be other states in the two methods.", "The remaining notes are on the crystal's structure and ground state.", "r²SCAN+rVV10 can choose the wrong magnetic order, or give one to a crystal that really has none."], "values": {"band_gap_eV": 2.07, "gap_type": "direct", "least_direct_gap_eV": 2.07, "band_gap_with_spin_orbit_eV": 1.85}, "structure": {"cell": {"a": 4.385, "c": 17.203}, "sites": [["Cs", "2b", "1/3", "2/3", 0], ["Gd", "2a", 0, 0, 0.2359], ["Te", "2b", "1/3", "2/3", 0.3404], ["Se", "2b", "1/3", "2/3", 0.6496]], "relaxed_in": "r²SCAN+rVV10", "starting_structure": "a calculated one from the Open Quantum Materials Database"}, "ground_state": {"method": "r²SCAN+rVV10", "program": "dft", "energy_above_hull_meV_per_atom": 13, "band_gap_eV": 1.7, "band_gap_with_spin_orbit_eV": 1.47, "magnetic_order": "antiferromagnetic"}, "notes_on_the_results": {"notes": ["The gap with spin–orbit coupling is HSE06's, less the 0.22 eV that the coupling takes from the gap in r²SCAN+rVV10 on this structure."]}, "run_times": {"this_property": ["HSE06 single point with band energies (16 atoms, 18 k-points, bands at 8 k-points, spin-polarised): 93 s on 32 vCPUs (Intel Xeon).", "PBEsol+U single point (16 atoms, 6 k-points, spin-polarised): 15 s on 4 vCPUs (Intel Xeon).", "HSE06 single point (16 atoms, 18 k-points, spin-polarised): 57 s on 32 vCPUs (Intel Xeon).", "Together these used 81 vCPU-minutes."]}}